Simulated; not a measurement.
{"formula": "Co3O4", "space_group": "Fd-3m", "property": "magnetic ground state among collinear orders", "method": {"name": "r²SCAN+U (U = 2.3 eV on Co)", "program": "dft", "known_error": "On oxides and halides with a U in our tests, it told rightly whether a magnet has a net moment or is an antiferromagnet in 158 of 184, missed measured ordered moments by 0.3 μB on average, and gave an order to 10 of 11 that really have none. Its competing phases and elements may have used any of our builds. Put on one zero, their energies agreed within 0.13 meV per atom in nine of ten, but about one magnetic run in fifty ended in another state."}, "notes": ["The moments are spins alone, and a site's is that within a sphere whose radius is about 0.4 of its atom's shortest bond.", "A label such as Co1 counts that element's sites, in the structure's order.", "In our tests on oxides, the gap in r²SCAN with a U missed measured ones by 0.5 eV on average, and was about as often too wide as too narrow."], "caution": "Some of these results are doubtful; see the notes after them.", "values": {"magnetic_order": "antiferromagnetic", "kind_of_order_is_decided_in_this_method": true, "net_moment_μB_per_formula_unit": 0.0, "site_moments_μB": {"Co1": [2.45, -2.45], "O": [0.04, -0.04]}, "list_of_orders": [{"order": "the ground state's order (spins opposed in 3/4 of the Co1–Co1 pairs at 3.50 Å)", "energy_meV_per_magnetic_atom": -16.4}, {"order": "spins opposed in half of the Co1–Co1 pairs at 3.50 Å", "energy_meV_per_magnetic_atom": -11.9}, {"order": "spins opposed in all of the Co1–Co1 pairs at 3.50 Å", "energy_meV_per_magnetic_atom": -8.4}, {"order": "spins opposed in 1/4 of the Co1–Co1 pairs at 3.50 Å", "energy_meV_per_magnetic_atom": -0.8}, {"order": "parallel spins", "energy_meV_per_magnetic_atom": 0}]}, "structure": {"origin_choice": 2, "cell": {"a": 8.085}, "sites": [["Co", "8a", 0.125, 0.125, 0.125], ["Co", "16d", 0.5, 0.5, 0.5], ["O", "32e", 0.2639, 0.2639, 0.2639]], "relaxed_in": "r²SCAN+U (U = 2.3 eV on Co)", "starting_structure": "a calculated one from the Materials Project"}, "measured": ["The measured magnetic order is antiferromagnetic, at low temperature (quoted by Kuklin et al., Molecules, 2022).", "The measured ordered moment of its Co atoms is 3.26 μB, for Co²⁺ on the tetrahedral site, at 4.2 K, by neutron diffraction (quoted by Roy et al., arXiv:1308.5238, 2013).", "A real order can be non-collinear, or repeat over a longer distance than any of the few arrangements that are calculated.", "An ordered moment that is measured by neutrons includes the orbital part, and in an antiferromagnet is lowered by zero-point fluctuations of the spins, while a calculated one is the spin within a sphere."], "ground_state": {"method": "r²SCAN+U", "program": "dft", "energy_above_hull_meV_per_atom": 0}, "notes_on_the_results": {"notes": ["By their coarse meshes of k-points, the list's energies can be several meV off.", "The crystal's relaxation began in space group Imma with 14 atoms in the primitive cell, and ended within 0.03 Å of the higher symmetry of space group Fd-3m.", "Spins are opposed in 3/4 of the Co1–Co1 pairs at 3.50 Å. The spins form (1 −1 1) layers 1.2 to 3.5 Å apart, two up and two down.", "This is the lowest state found from 11 collinear starts. The list's distances and energies, per magnetic atom, are from rougher runs with fewer k-points, on the structure relaxed from parallel spins. With the two compared states relaxed and with the full k-points, this state lies 16.8 meV per magnetic atom below parallel spins. The list leaves out the state without moments, which lies at +3594. The atoms that count as magnetic here are 1/3 of the Co.", "The electrons with a U may settle in several states, and this is the lowest that a search found in this cell. A run that starts from free atoms' orbitals, with high parallel spins, ends instead in a metal. That lies 328 meV per atom above the lowest state that a search of the orbitals finds, with both on a starting guess that a learned potential had relaxed and DFT hadn't."]}}